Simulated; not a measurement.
{"formula": "Ba2YO4", "space_group": "I4/mmm", "property": "magnetic ground state among collinear orders", "method": {"name": "r²SCAN", "program": "dft", "known_error": "On oxides and halides that come out as metals without a U in our tests, it told rightly whether a magnet has a net moment or is an antiferromagnet in 25 of 44, and gave moments to 32 of 38 that have no magnetic order. Its competing phases and elements may have used one too. Put on one zero, their energies agreed within 0.13 meV per atom in nine of ten, but about one magnetic run in fifty ended in another state."}, "notes": ["The moments are spins alone, and a site's is that within a sphere whose radius is about 0.4 of its atom's shortest bond.", "A label such as O1 counts that element's sites, in the structure's order.", "Without a U, r²SCAN can turn an insulating oxide or halide with moments into a metal.", "r²SCAN can give a metal moments that are too large, or that the real one lacks, and can choose the wrong order."], "caution": "Some of these results are doubtful; see the notes after them.", "structure": {"cell": {"a": 4.39, "c": 13.344}, "sites": [["Ba", "4e", 0, 0, 0.3578], ["Y", "2a", 0, 0, 0], ["O", "4c", 0, 0.5, 0], ["O", "4e", 0, 0, 0.1688]], "relaxed_in": "r²SCAN", "starting_structure": "a calculated one from the Alexandria database"}, "values": {"magnetic_order": "ferromagnetic", "kind_of_order_is_decided_in_this_method": true, "net_moment_μB_per_formula_unit": 1.0, "magnetisation_T": 0.091, "site_moments_μB": {"O1": 0.15, "O2": 0.34}, "spin_polarisation_at_fermi_level_percent": -100, "whole_band_gap_of_the_insulating_spin_eV": 4.4, "list_of_orders": [{"order": "parallel spins", "energy_meV_per_magnetic_atom": 0}, {"order": "spins opposed in all of the O2–O2 pairs at 3.79 Å, none at 4.39 Å and all at 7.27 Å", "energy_meV_per_magnetic_atom": 0.9}, {"order": "spins opposed in half of the O2–O2 pairs at 3.79 Å, all at 4.39 Å and half at 7.27 Å", "energy_meV_per_magnetic_atom": 1.8}, {"order": "spins opposed in half of the O2–O2 pairs at 3.79 Å, half at 4.39 Å and half at 7.27 Å", "energy_meV_per_magnetic_atom": 6.8}]}, "ground_state": {"method": "r²SCAN", "program": "dft", "energy_above_hull_meV_per_atom": 117}, "notes_on_the_results": {"notes": ["By their coarse meshes of k-points, the list's energies can be several meV off.", "The polarisation is averaged over about 0.1 eV, and is negative since it favours the minority spin.", "This is the lowest state found from ten collinear starts. The list's distances and energies, per magnetic atom, are from rougher runs with fewer k-points, on the structure relaxed from parallel spins. With the two compared states relaxed and with the full k-points, the best other state lies 6.8 meV per magnetic atom higher. The list leaves out further states, from +29 up. The atoms that count as magnetic here are half of the O.", "It is a half-metal, with its gap in the majority spin."]}}